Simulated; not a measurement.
{"formula": "DyFe4Al8", "space_group": "I4/mmm", "property": "surface energy and work function", "of": {"face": "(1 0 1)", "terminations": ["Al, with Fe2Al2 at 0.69 Å beneath it as cut", "Al, with DyFe2Al2 at 1.20 Å beneath it as cut"]}, "method": {"name": "r²SCAN on a slab", "program": "our DFT code", "known_error": "In our r²SCAN tests on four faces of Fe and Ni, work functions were 0.25 to 1.0 eV too low, and Fe's mean surface energy matched measurement; other magnets' are untested."}, "notes": ["The slab was started in the crystal's magnetic order, and no other was tried at the face.", "The surface stress is rough: in our test on one face of a metal, it went from 0.8 to 1.9 N/m with the mesh and the thickness.", "The moments are sizes, for each element's outermost atoms, however deep those lie. Each is within a sphere whose radius is about 0.4 of its atom's shortest bond, so a change in that bond at the face changes the value by that alone.", "The cut breaks 22.9 Al–Al (2.70 to 3.17 Å), 18.3 Fe–Al (2.52 to 2.63 Å), 11.4 Dy–Al (2.97 to 3.16 Å), 4.6 Dy–Fe (3.32 Å) and 4.6 Fe–Fe (2.50 Å) bonds per nm², for the two new faces together.", "The slab's two sides differ, so its energy and stress are their means, and any pair of numbers is in the order of the terminations.", "The slab is bare and stoichiometric. A learned potential (PET-OMat) chose its cut and starting positions, from which r²SCAN relaxed it, with its middle held. A reconstruction may have been missed, and no other thickness was tried.", "The remaining notes are on the crystal's structure and ground state.", "Dy is calculated as trivalent, with its 4f electrons held in the core, so their moment and levels are left out. Its PAW file is pslibrary's, regenerated with an added f projector that was set by agreement with VASP.", "r²SCAN can give a metal moments that are too large, or that the real one lacks, and can choose the wrong order."], "structure": {"cell": {"a": 8.713, "c": 4.992}, "sites": [["Dy", "2a", 0, 0, 0], ["Fe", "8f", 0.25, 0.25, 0.25], ["Al", "8i", 0.3415, 0, 0], ["Al", "8j", 0.278, 0.5, 0]], "relaxed_in": "r²SCAN", "starting_structure": "a calculated one from the Materials Project", "slab": {"atoms": 39, "thickness_A": 13.0, "surface_cell": {"a": 6.65, "b": 6.65, "gamma": 81.9}}}, "values": {"mean_surface_energy_J_per_m2": 1.84, "work_function_eV": [4.28, 4.09], "mean_tensile_surface_stress_averaged_over_directions_N_per_m": 0.5, "outer_atoms_move_out_from_slab_middle_A": [{"Al": -0.22}, {"Al": -0.1}], "moment_within_spheres_of_topmost_atoms_μB": [{"Fe": 2.55}, {"Fe": 2.48}], "their_moment_within_spheres_in_the_crystal_μB": [{"Fe": 2.0}, {"Fe": 2.0}]}, "ground_state": {"method": "r²SCAN", "program": "our DFT code", "energy_above_hull_meV_per_atom": 0, "magnetic_order_without_4f_moments": "ferromagnetic"}, "notes_on_the_results": {"notes": ["Another cut of this face gives 1.86 J/m², as the mean of its two sides."]}, "run_times": {"this_property": ["The learned potential PET-OMat, first guess at the structure, which DFT may not use (13 atoms): 12 s on 4 vCPUs (AMD EPYC).", "The learned potential PET-OMat, screening and relaxations of candidate slabs, 3 runs (at most 96 atoms): from 61 s (1 face) to 3.0 min (12 faces) on 16 vCPUs (AMD EPYC), summing to 5.2 min.", "Our DFT code, r²SCAN relaxation in a fixed cell, 6 runs (spin-polarised, cell with vacuum): from 66 s (26 atoms, 64 k-points, 4 steps) to 3.3 min (39 atoms, 36 k-points, 6 steps) on 16 vCPUs (AMD EPYC), summing to 11 min.", "Our DFT code, r²SCAN single point, 10 runs (spin-polarised): from 24 s (13 atoms, 11×11×11 k-mesh) to 3.8 min (39 atoms, 81 k-points, cell with vacuum) on 16 vCPUs (AMD EPYC), summing to 17 min.", "Together these used 8.8 vCPU-hours.", "These runs were for 6 cuts of its faces together."]}}